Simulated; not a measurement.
{"formula": "Zn(O2)F2", "space_group": "P2/c", "property": "phonon spectrum", "method": {"name": "harmonic phonons by finite displacements in r²SCAN+rVV10", "program": "Our DFT code for the forces and phonopy 4.13 for the interpolation, with our own scripts for the force constants and sums", "known_error": "In our tests of r²SCAN on magnetic insulators, mostly with a U, the highest optical frequency at Γ, without any longitudinal shift, was typically 1% from the measured one and at worst 35% (17 crystals), and the entropy, which lacks the spins' part, up to 22% too low (4)."}, "notes": ["The force constants are from frozen waves at 10 distinct wavevectors, on a superlattice that is at least 10 Å across.", "The LO–TO splitting is from Born charges and ε∞ found by perturbation theory in our DFT code with PBEsol, on the crystal as relaxed in PBEsol, so the longitudinal modes and the highest frequency are less sure than the rest.", "The sums over the modes are given whether or not the crystal survives to each temperature, and leave out anharmonicity, thermal expansion and the spins' part.", "An instability between the calculated wavevectors could be missed, as could a weak one to a uniform strain.", "The Debye temperature is that of a Debye spectrum with the same mean frequency, and can lie far from the usual one, which rests on the sound waves.", "The dispersion's lines are in the reciprocal axes of the conventional cell, and run from Γ up to the wave that doubles the primitive cell. A point with * is interpolated, which is least sure for the lowest branches, and can make a real mode imaginary. At ζ = 0 the longitudinal modes have their shift for that direction.", "Wavevectors q are in the reciprocal axes of the conventional cell.", "The remaining notes are on the crystal's structure and ground state.", "A non-collinear magnetic order, of which none was calculated, may be lower.", "Where the moments lie on non-metals, the gap in r²SCAN+rVV10 can be far narrower than a hybrid functional's.", "r²SCAN+rVV10 can choose the wrong magnetic order, or give one to a crystal that really has none."], "caution": "Some of these results are doubtful; see the notes after them.", "values": {"has_imaginary_modes": null, "highest_frequency_cm-1": 1615, "optical_frequencies_at_gamma_cm-1": [32, 36, 61, 71, 78, 84, 98, 117, 120, 124, 134, 135, 212, 222, 264, 265, 278, 296, 299, 332, 360, 369, 386, 401, 423, 1582, 1615], "frequencies_at_zone_boundary_cm-1": {"q = (1/2, 0, 0)": [15, 17, 28, 32, 40, 62, 73, 75, 76, 97, 116, 120, 124, 134, 135, 212, 222, 264, 265, 278, 296, 299, 332, 360, 386, 401, 417, 422, 1582, 1615], "q = (0, 0, 1/2)": [43, 43, 49, 49, 72, 72, 77, 77, 91, 91, 98, 98, 144, 144, 157, 157, 234, 234, 294, 294, 333, 333, 337, 337, 383, 383, 435, 435, 1599, 1599], "q = (1/2, 0, 1/2)": [45, 45, 51, 51, 73, 73, 74, 74, 91, 91, 98, 98, 144, 144, 158, 158, 234, 234, 295, 295, 337, 337, 337, 337, 382, 382, 429, 429, 1598, 1598], "q = (0, 1/2, 1/2)": [51, 51, 71, 71, 79, 79, 87, 87, 103, 103, 136, 136, 140, 140, 212, 212, 223, 223, 280, 280, 330, 330, 360, 360, 402, 402, 423, 423, 1581, 1581], "q = (1/2, 1/2, 1/2)": [51, 51, 72, 72, 79, 79, 86, 86, 103, 103, 136, 136, 140, 140, 212, 212, 223, 223, 280, 280, 330, 330, 360, 360, 403, 403, 423, 423, 1581, 1581], "q = (1/2, 1/2, 0)": [62, 64, 69, 70, 72, 81, 82, 85, 102, 103, 121, 152, 174, 174, 199, 201, 254, 255, 278, 279, 289, 291, 389, 389, 390, 392, 418, 418, 1569, 1594], "q = (0, 1/2, 0)": [65, 65, 66, 67, 70, 81, 82, 86, 102, 103, 121, 152, 174, 174, 199, 200, 254, 254, 278, 279, 289, 291, 389, 389, 390, 391, 418, 418, 1569, 1594]}, "dispersion_cm-1": {"(ζ, 0, 0)": {"ζ = 0": [0, 0, 0, 32, 36, 61, 71, 78, 84, 98, 117, 120, 124, 133, 135, 212, 222, 264, 265, 278, 297, 299, 332, 360, 386, 401, 405, 423, 1582, 1615], "ζ = 1/4*": [9, 11, 26, 30, 34, 61, 72, 77, 80, 98, 116, 120, 124, 134, 135, 212, 222, 264, 265, 278, 297, 299, 332, 360, 385, 401, 411, 423, 1582, 1615], "ζ = 1/2": [15, 17, 28, 32, 40, 62, 73, 75, 76, 97, 116, 120, 124, 134, 135, 212, 222, 264, 265, 278, 296, 299, 332, 360, 386, 401, 417, 422, 1582, 1615]}, "(0, ζ, 0)": {"ζ = 0": [0, 0, 0, 32, 36, 61, 71, 78, 84, 98, 117, 120, 124, 133, 135, 212, 222, 264, 265, 278, 296, 332, 360, 369, 386, 401, 410, 423, 1582, 1615], "ζ = 1/4*": [27, 47, 49, 66, 67, 73, 84, 89, 92, 105, 119, 126, 136, 140, 192, 206, 256, 261, 267, 269, 302, 313, 361, 380, 389, 393, 414, 431, 1576, 1604], "ζ = 1/2": [65, 65, 66, 67, 70, 81, 82, 86, 102, 103, 121, 152, 174, 174, 199, 200, 254, 254, 278, 279, 289, 291, 389, 389, 390, 391, 418, 418, 1569, 1594]}, "(0, 0, ζ)": {"ζ = 0": [0, 0, 0, 32, 36, 61, 71, 78, 84, 98, 117, 120, 124, 133, 135, 212, 222, 264, 265, 278, 299, 332, 360, 369, 380, 386, 401, 423, 1582, 1615], "ζ = 1/4*": [22, 32, 47, 51, 57, 64, 79, 80, 89, 91, 100, 111, 122, 137, 140, 204, 219, 252, 276, 289, 314, 327, 354, 357, 380, 393, 407, 434, 1587, 1610], "ζ = 1/2": [43, 43, 49, 49, 72, 72, 77, 77, 91, 91, 98, 98, 144, 144, 157, 157, 234, 234, 294, 294, 333, 333, 337, 337, 383, 383, 435, 435, 1599, 1599]}}, "density_of_states": {"bin_width_cm-1": 100, "percent_of_modes": [30, 20, 18, 18, 7, 0, 0, 0, 0, 0, 0, 0, 0, 0, 0, 5, 1]}, "mean_frequency_cm-1": 294, "mean_frequency_by_element_cm-1": {"Zn": 183, "O": 340, "F": 304}, "debye_temperature_of_the_mean_frequency_K": 564, "widest_gap_cm-1": 1131, "branch_groups": [{"branches": 28, "range_cm-1": [0, 438], "kinetic_energy_percent": {"F": 43, "O": 36, "Zn": 21}}, {"branches": 2, "range_cm-1": [1569, 1615], "kinetic_energy_percent": {"O": 100}}], "zero_point_energy_meV_per_atom": 54.7, "vibrational_free_energy_meV_per_atom": {"50 K": 54, "100 K": 50, "200 K": 31, "298 K": 4, "600 K": -119, "1000 K": -339}, "vibrational_entropy_J_per_K_mol_atoms": {"50 K": 4.6, "100 K": 11.7, "200 K": 22.9, "298 K": 30.9, "600 K": 46.4, "1000 K": 58.5}, "isochoric_heat_capacity_J_per_K_mol_atoms": {"50 K": 7.4, "100 K": 13.1, "200 K": 18.9, "298 K": 21.1, "600 K": 23.2, "1000 K": 24.1}, "isochoric_specific_heat_at_298_K_J_per_g_K": 0.778, "mean_on_site_force_constant_N_per_m": {"Zn": 183, "O": 404, "F": 114}, "rms_displacement_along_one_axis_at_298_K_Å": null, "rms_displacement_along_one_axis_at_0_K_Å": null, "rms_displacement_by_axis_at_298_K_Å": null}, "structure": {"cell": {"a": 8.045, "b": 3.092, "c": 5.378, "beta": 90.67}, "sites": [["Zn", "2e", 0, 0.2492, 0.25], ["O", "4g", 0.425, 0.1895, 0.248], ["F", "4g", 0.121, 0.2509, 0.9189]], "relaxed_in": "r²SCAN+rVV10", "starting_structure": "a calculated one from the Alexandria database"}, "ground_state": {"method": "r²SCAN+rVV10", "program": "our DFT code", "energy_above_hull_meV_per_atom": 60, "magnetic_order": "antiferromagnetic"}, "repeats": [{"of": "harmonic phonons", "report": ["Where the record gives no value, any figure that this repeat has for it isn't a value either.", "VASP repeated the harmonic phonons with r²SCAN+rVV10, on our DFT code's structure, at all its wavevectors. The Born charges and ε∞ are our DFT code's.", "Stability of the harmonic phonons in r²SCAN+rVV10: not settled. The lowest mode is 6i cm⁻¹ at q = (1/2, 0, 0). That is within the calculation's noise of zero. It has 100% of its kinetic energy on O, and moves the atoms mostly along c. O moves furthest. Here q is in the reciprocal axes of the conventional cell.", "At Γ the optical modes are at 30, 33, 56, 61, 73, 84, 88, 91, 94, 109, 111, 136, 217, 224, 270, 270, 281, 304, 306, 337, 367, 372, 388, 405, 426, 1610 and 1642 cm⁻¹. That is without the field of a longitudinal wave, which raises no mode above the highest. No mode elsewhere is higher.", "On the zone's boundary, where a wave doubles the cell, the lowest mode at each point is 6i cm⁻¹ at q = (1/2, 0, 0), 38 cm⁻¹ at q = (0, 0, 1/2), 45 cm⁻¹ at q = (1/2, 1/2, 1/2), 45 cm⁻¹ at q = (1/2, 0, 1/2), 50 cm⁻¹ at q = (0, 1/2, 1/2), 53 cm⁻¹ at q = (1/2, 1/2, 0) and 55 cm⁻¹ at q = (0, 1/2, 0).", "The following don't count as values, since they need every mode to be real, which is in doubt. With every imaginary mode taken as a real one of the same size, the sums over the zone give a mean frequency of 293 cm⁻¹, a zero-point energy of 54.5 meV per atom, and at 298 K an entropy of 32.2 and a heat capacity of 21.1 J/(K·mol of atoms). The lowest gap in the spectrum runs from 442 to 1596 cm⁻¹.", "For this check both codes moved the atoms by about 0.025 Å, and not the first run's 0.003, so our test by energy that the electrons kept their state is looser. VASP's energy at rest isn't tested, since the codes' energies can't be compared.", "The check's own error could give a mode as weak as its 6i cm⁻¹ at q = (1/2, 0, 0).", "VASP repeated the forces on our DFT code's structure."], "run_times": {"this_calculation": ["Our DFT code, r²SCAN+rVV10 single point, 103 runs (spin-polarised): from 16 s (20 atoms, 72 k-points) to 68 s (40 atoms, 36 k-points) on 16 vCPUs (AMD EPYC), summing to 58 min.", "phonopy, phonon spectrum and thermal properties from given force constants (10 atoms): 3 s on 4 vCPUs (Intel Xeon)."]}}], "notes_on_the_results": {"notes": ["The optical frequencies at Γ are without the shift of the longitudinal modes, which takes none above the highest.", "The zone's boundary is listed only where a wave doubles the cell. The softest mode there has 63% of its kinetic energy on Zn and 36% on F, and moves the atoms mostly along b.", "A mode at Γ or on the zone's boundary is too soft, beside the calculation's noise, to be sure of its frequency or that it's real, so the displacements are unsettled and may be far off, and the sums at 50 to 200 K are less sure than the rest.", "The forces are those of its calculated antiferromagnetic order at 0 K.", "The remaining notes are on the crystal's structure and ground state.", "The crystal's relaxation began in space group P-3m1 with 5 atoms in the primitive cell, and didn't keep that symmetry."]}, "run_times": {"this_property": ["Our DFT code, r²SCAN+rVV10 single point, 104 runs (spin-polarised): from 11 s (20 atoms, 72 k-points) to 48 s (40 atoms, 36 k-points) on 16 vCPUs (AMD EPYC), summing to 60 min.", "Our DFT code, PBEsol single point (20 atoms, 36 k-points, spin-polarised): 12 s on 4 vCPUs (AMD EPYC).", "Our DFT code, PBEsol relaxation, 3 runs (20 atoms, spin-polarised): from 7 s (36 k-points, 2 steps) to 32 s (36 k-points, 21 steps) on 16 vCPUs (AMD EPYC), summing to 52 s.", "Our DFT code, PBEsol single point with band energies, 2 runs (20 atoms, 120 k-points, spin-polarised): 11 s (bands at 7 k-points) and 16 s (bands at 51 k-points) on 16 vCPUs (AMD EPYC).", "Our DFT code, PBEsol DFPT permittivity and Born charges with their ground state (20 atoms, 60 k-points, further k-points of its own for the field's response, spin-polarised): 31 s on 16 vCPUs (AMD EPYC).", "phonopy, phonon spectrum and thermal properties from given force constants (10 atoms): 4 s on 4 vCPUs (AMD EPYC).", "phonopy, phonon density of states from given force constants (10 atoms): 2 s on 4 vCPUs (AMD EPYC).", "phonopy, phonon dispersion from given force constants (10 atoms): 2 s on 4 vCPUs (AMD EPYC).", "Together these used 17 vCPU-hours."]}}